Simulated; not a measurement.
{"formula": "CsPbAsO4", "space_group": "P2_1/m", "property": "point defect", "of": {"defect": "F on O's site", "site": ["O", "2e", 0.9143, 0.25, 0.6882]}, "method": {"name": "HSE06 supercell at one k-point, with the atoms held where r²SCAN left them after a search in PBEsol, and corrected for its size", "program": "VASP 6.6.1, with our DFT code for the band gap and the permittivities, and pydefect 0.10.1 for the correction"}, "notes": ["Only the nearest neighbours are listed, so longer bonds may be left out.", "In such a compound of Pb, HSE06's gap may be too wide as well as too narrow, and the levels' depths err with it.", "The remaining notes are on the crystal's structure and ground state.", "The gap in r²SCAN is typically 20 to 30% too narrow, by our tests.", "With spin–orbit coupling a gap in r²SCAN is usually too narrow, so it needn't be nearer the real one than the gap without."], "caution": "The crystal's structure or ground state is in some doubt; see the notes after the results.", "values": {"host_band_gap_eV": 4.73, "stable_charges": [1, -1], "transition_levels": [{"charges": "+1/-1", "above_valence_band_eV": 2.57, "below_conduction_band_eV": 2.16}]}, "structure": {"cell": {"a": 6.554, "b": 6.004, "c": 8.106, "beta": 111.72}, "sites": [["Cs", "2e", 0.1963, 0.25, 0.4604], ["Pb", "2e", 0.2837, 0.25, 0.9967], ["As", "2e", 0.7668, 0.25, 0.8188], ["O", "2e", 0.9143, 0.25, 0.6882], ["O", "2e", 0.9483, 0.25, 0.0346], ["O", "4f", 0.3977, 0.5214, 0.2165]], "relaxed_in": "r²SCAN", "starting_structure": "a calculated one from the Alexandria database"}, "ground_state": {"method": "r²SCAN", "program": "our DFT code", "energy_above_hull_meV_per_atom": 18, "magnetic_order": "none"}, "notes_on_the_results": {"notes": ["Charges from +1 to −1 were calculated, in a supercell of 56 atoms whose images lie 10.3 Å apart. There, at one mean-value k-point, away from Γ, VASP relaxed 13 defect structures with PBEsol, and then, with r²SCAN, the best at each charge that the defect held. A relaxation stops, often at its first step in the second functional, once it is predicted to gain under 4 meV more in the first or 8 meV in the second, and that gain is counted. One that runs out of steps may have up to 50 meV left. The size correction (after Kumagai and Oba) uses a static permittivity of 6.4 to 10.9 by axis. Of three sites it is on the one that is lowest at a charge of +1, by 0.02 and 0.06 eV in PBEsol. Its other charges were started only there, and on another site its levels may differ.", "VASP then ran HSE06 on three of the defect's structures and on the perfect cell, with the atoms held. Those are the states that were stable in r²SCAN or might become so, and the hybrid hasn't tested any other charge. The valence-band top is the perfect cell's highest level, moved by r²SCAN's step from its k-point to the true top, and the gap of 4.7 eV is HSE06's by our DFT code. These values leave out spin–orbit coupling, which narrows the ground state's gap by 0.23 eV.", "As the Fermi level rises through the gap, the defect's charge goes from +1 to −1. (+1/−1) lies 2.57 eV above the valence-band top and 2.16 eV below the conduction-band bottom. It takes more than one electron at once (negative U), and there the charge 0 lies 0.58 eV higher.", "Counting from the valence-band top, the study from r²SCAN's energies, in the same gap, has (+1/−1) at 2.50 eV.", "At a charge of +1, it has 1 As at 1.79 Å, where O had 1 As at 1.68 Å. At a charge of −1, it has 1 Pb at 2.39 Å, 1 As at 2.69 Å and 2 Cs at 2.76 to 2.81 Å, where O had 1 As at 1.68 Å, and lies 1.0 Å off the site, and one O atom has moved 1.3 Å away from the defect's site.", "The remaining notes are on the crystal's structure and ground state.", "The crystal lies 18 meV per atom above another structure of this formula, one built by analogy with a form of CsPbPO₄, in space group Pnma."], "on_the_method": {"known_error": "Twenty donors' levels were 0.13 eV from measured ones on average, but the eight deeper than 0.1 eV were 0.3 off and the worst 1.2."}}, "run_times": {"this_property": ["Our DFT code, r²SCAN single point (14 atoms, 36 k-points): 9 s on 4 vCPUs (Intel Xeon).", "Our DFT code, HSE06 single point with band energies (14 atoms, 3×3×3 k-mesh, bands at 4 k-points): 77 s on 16 vCPUs (Intel Xeon).", "Our DFT code, r²SCAN single point with band energies (14 atoms, 80 k-points, bands at 4 k-points): 16 s on 4 vCPUs (Intel Xeon).", "Our DFT code, r²SCAN DFPT Γ-point phonons, permittivity and Born charges with their ground state (14 atoms, 36 k-points, further k-points of its own for the field's response): 56 s on 16 vCPUs (Intel Xeon).", "pydefect, finite-size charge corrections, 14 runs: 2 to 3 s each on 4 vCPUs, summing to 30 s.", "Its runs, timed or not, include those on the perfect crystal, and the semilocal search for the defect's structures."]}}